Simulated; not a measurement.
{"formula": "LaCu2GaP", "space_group": "I4mm", "property": "orbital make-up of the electronic states", "method": {"name": "r²SCAN, with Löwdin's projections of the states", "program": "our DFT code", "known_error": "In our tests on 61 crystals, our DFT code and VASP agreed within 0.05 eV on a centre and 1 point on a share nine times in ten, but another choice of orbitals often changes a share by 10 to 60% of itself, and typically moves a centre by 0.1 eV, or by 0.3 for an early metal's d and 0.7 for a metal's p."}, "notes": ["Our DFT code projects the states on free atoms' orbitals, made orthogonal by Löwdin's method, and our own script averages over energy, so counts and shares are approximate.", "A shell's centre is the mean energy of the middle 80% of its filled states, over all its element's atoms, and its marks are the means around their 10% and 90% points. Its count includes its share of the bonds, so a formally empty shell has one too.", "Energies are from the Fermi level, and states are counted down to −12 eV, or −17 for La 5d, Ga 4s, Ga 4p and P 3p. A shell may have gaps between its marks, so its centre is a mean and needn't be a level. Weight in a distant band can pull a mark far out, and the centre too.", "Densities of states are of both spins, and are converged to about 5%, except beside narrow peaks and in dips. Those at the Fermi level are averaged over about 0.1 eV, so beside a steep edge they take in its tail.", "The rest of the states lies in shells that aren't named, such as most elements' outer s, or in no orbital, as between the atoms. Most metals' empty p shells aren't projected on, so their neighbours' counts and shares take in part of that weight.", "The d shell of La is wide enough to take in part of the neighbours' states, so its weight in the filled states and at the Fermi level can be too high.", "The f shell of La is empty in the free atom, so its count is mixed in from other states, and its weight in the filled states and at the Fermi level depends much on the projection."], "structure": {"cell": {"a": 4.129, "c": 10.129}, "sites": [["La", "2a", 0, 0, 0], ["Cu", "4b", 0, 0.5, 0.2451], ["Ga", "2a", 0, 0, 0.3737], ["P", "2a", 0, 0, 0.6187]], "relaxed_in": "r²SCAN", "starting_structure": "a calculated one from the Open Quantum Materials Database"}, "values": {"filled_shells": {"La 5d": {"electrons_per_atom": 2.3, "centre_eV": -2.95, "lower_mark_eV": null, "upper_mark_eV": -0.4}, "La 4f": {"electrons_per_atom": 0.2, "centre_eV": -2.21, "lower_mark_eV": -5.7, "upper_mark_eV": -0.3}, "Cu 3d": {"electrons_per_atom": 9.7, "centre_eV": -3.47, "lower_mark_eV": -4.5, "upper_mark_eV": -2.3}, "Ga 4s": {"electrons_per_atom": 1.2, "centre_eV": -6.84, "lower_mark_eV": -8.7, "upper_mark_eV": -2.3}, "Ga 4p": {"electrons_per_atom": 2.4, "centre_eV": -2.85, "lower_mark_eV": -6.9, "upper_mark_eV": -0.5}, "P 3p": {"electrons_per_atom": 3.8, "centre_eV": -4.07, "lower_mark_eV": -6.4, "upper_mark_eV": -1.5}}, "states_at_the_fermi_level_per_eV_per_atom": 0.27, "mean_states_per_eV_per_atom_in_ranges_from_the_fermi_level": {"−1.5 to 0 eV": 0.38, "−0.3 to 0 eV": 0.31, "0 to 0.3 eV": 0.22, "0 to 1.5 eV": 0.35}, "shares_at_the_fermi_level_percent": {"La 5d": 35, "Ga 4p": 30, "Cu 3d": 12, "P 3p": 7, "La 4f": 5, "Ga 4s": 1, "the rest": 10}, "states_at_the_fermi_level_per_eV_per_atom_of_its_element": {"La 5d": 0.48, "La 4f": 0.066, "Cu 3d": 0.082, "Ga 4s": 0.015, "Ga 4p": 0.4, "P 3p": 0.099}}, "ground_state": {"method": "r²SCAN", "program": "our DFT code", "energy_above_hull_meV_per_atom": 97, "magnetic_order": "none"}, "notes_on_the_results": {"notes": ["Part of La 5d lies far down, among the s bands, which pull its lower mark down to −8.4 eV, so that isn't given as a value.", "Within 1.5 eV of the Fermi level the density of states, per eV and atom and averaged over about 0.1 eV, is highest (0.57) at +1.10 eV. Within 1.5 eV of the Fermi level it is lowest (0.18) at +0.35 eV."]}, "run_times": {"this_property": ["Our DFT code, r²SCAN single point with density of states (5 atoms, 9×9×9 k-mesh, 17×17×17 k-mesh for the density of states): 50 s on 4 vCPUs (AMD EPYC)."]}}